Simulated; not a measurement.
{"step": "MoO(Cp)* → MoO* + (Cp)*", "abbreviations": {"Cp": "cyclopentadienyl, C5H5"}, "face": "Mo(321)", "about": "Part of a network of reactions for the thermal atomic layer deposition of Mo on itself. The slab was cut from the crystal at rev-vdW-DF2's lattice (a = 3.149 Å), and is 8.2 Å thick, with its lowest 45% of atoms held. It has narrow (110) terraces, between close-packed steps. In rev-vdW-DF2's tests of this slab with Cl, CO and an adatom, a finer k-mesh than the energies' moved an energy of adsorption by up to 0.02 eV (0.9%), a wider cell (where the site was the same) by 0.010 eV (0.5%), and more held layers by 0.007 eV (0.4%), where the percentages are of those energies' mean size.", "method": "Plane-wave PAW DFT in our DFT code. rev-vdW-DF2 made the structures and vibrations, from starts that learned potentials proposed, and r²SCAN+rVV10, optB88-vdW and RPBE are single points on those structures. optB88-vdW is close kin to rev-vdW-DF2, so their agreement shows little, and RPBE has no dispersion, so it binds large fragments too weakly. A star marks what is adsorbed. Each fragment is alone in its cell on a clean face, where a film that grows is crowded and rough. Energies are electronic, with no zero-point energy unless they say so. The slab is Mo66, with its lowest 30 atoms held, in a cell of 1.11 nm² by 25 Å, with a dipole correction. Its k-mesh is 2×2 shifted for structures and 3×3 for energies, which are extrapolated from a Gaussian smearing of 0.2 eV. Each energy had a search for lower electronic states. rev-vdW-DF2's also tested for a magnet, and the other methods have spin only where it found one. Wavenumbers are with the slab held still, so by the reduced mass the stretch of a bond to one of its atoms is too low, by up to about half where that atom is much the lighter. Reactants and products are each at their lowest found, and apart, from runs that aren't among those timed here. Atoms count as bonded within 1.22 times the sum of their covalent radii plus 0.1 Å, and hollows of different stacking aren't told apart.", "search": "The learned potential PET-MAD began 32 scans, and refined the lowest, which it also tried at 24 other places. Another learned potential climbed from 32 copies of the lowest tops. DFT tried 2 of the lowest paths, and a lower one may exist. Moves between sites and conformers are taken to be faster than the step. One calculator jumped between all these structures, which is the likely cause of any warning on its trajectory's energy.", "known_errors": ["Against 15 barriers of small molecules on Ru, Rh, Ir and NiAl, derived from measurements (three are those of functionals that match molecular beams, one of them RPBE), the mean absolute error was 0.41 eV (46% of the mean size) in rev-vdW-DF2, 0.50 (55%) in r²SCAN+rVV10, 0.35 (39%) in optB88-vdW and 0.16 (18%) in RPBE. On average rev-vdW-DF2 put the 7 from the gas 0.56 eV (77%) too low, the 5 splittings on the surface 0.29 eV (31%) too low and the 3 recombinations 0.28 eV (22%) too high. In rev-vdW-DF2, 29 differences between them of over 0.2 eV (0.87 on average) were 58% off, and 86% had the right sign. So rev-vdW-DF2 missed our pass mark (0.2 eV and 25%, with differences under 50% off and 85% right in sign). RPBE met it. Trends between faces are barely tested. No measured case had a halogen, a precursor or a large ligand, or was on Mo or a silicide.", "In all 26 whole reactions that were checked against tabulated enthalpies (of metal halides, carbonyls and RuO₄), all four methods put the way from the gaseous precursor to the film too far uphill, by a mean 1.6 to 1.9 eV a molecule (47% to 57% of the mean size). Their spread doesn't show this error, and how it's shared among the steps is unknown.", "A random 162 steps were searched again on PET-MAD alone, about three times as hard and from another seed. In rev-vdW-DF2 its top was over 0.1 eV lower (about 14% of a typical barrier) in 24, and that much higher in 11. Only 10 of the lower ones were converged saddles that lead to the products, and those were at most 0.5 eV lower.", "As a test of the program alone, VASP made r²SCAN+rVV10 single points on the same structures for 1099 steps of smaller fragments without spin. Its barriers differed from our DFT code's by a mean 0.004 eV (0.6% of their mean size), and by at most 0.03."], "outcome": "The top is a saddle that was converged on DFT's forces, with a negative curvature along its mode. DFT relaxations from its two sides gave the structures before and after it. Those could stop at 0.05 eV/Å, so either may be a shelf and no true minimum.", "top_above_the_reactants_eV": {"rev-vdW-DF2": 0.45, "r²SCAN+rVV10": 0.44, "optB88-vdW": 0.42, "RPBE": 0.3, "range": "0.15 eV, 37% of their mean size (0.03 eV without RPBE)"}, "reaction_energy_eV": {"rev-vdW-DF2": -0.37, "r²SCAN+rVV10": -0.42, "optB88-vdW": -0.46, "RPBE": -0.71, "range": "0.34 eV, 69% of their mean size (0.09 eV without RPBE)", "signs": "agree"}, "rates": {"about": "By transition-state theory, at kT/h over the highest in free energy of the top and the two sides, with no tunnelling, diffusion or count of equivalent paths. Where two fragments meet, a constant is per site, and is to be multiplied by both coverages. The adsorbate's atoms vibrate harmonically on a rigid slab, with imaginary modes and those under 50 cm⁻¹ raised to that, which understates the entropy of what is loosely bound.", "°C": [200, 300, 400], "forward": {"rev-vdW-DF2_zero_point_change_to_the_top_eV": 0.0, "rev-vdW-DF2_prefactor_over_the_top_at_300_°C_per_s": "6.6e+12", "log10_rate_constant_per_s": {"rev-vdW-DF2": [8.1, 8.9, 9.5], "r²SCAN+rVV10": [8.2, 9.0, 9.6], "optB88-vdW": [8.3, 9.1, 9.7], "RPBE": [9.7, 10.2, 10.6], "range": [1.6, 1.3, 1.1], "range_without_RPBE": [0.2, 0.2, 0.2]}}, "backward": {"rev-vdW-DF2_zero_point_change_to_the_top_eV": -0.11, "rev-vdW-DF2_prefactor_over_the_top_at_300_°C_per_s": "1.8e+12", "log10_rate_constant_per_s": {"rev-vdW-DF2": [4.7, 6.0, 7.0], "r²SCAN+rVV10": [4.2, 5.7, 6.7], "optB88-vdW": [3.9, 5.4, 6.5], "RPBE": [2.6, 4.3, 5.5], "range": [2.1, 1.7, 1.5], "range_without_RPBE": [0.8, 0.6, 0.5]}}}, "in_rev-vdW-DF2": {"apart": {"MoO(Cp)*": "Mo to 6 Mo; C to 1 Mo (×2); C to 2 Mo (×3); O to 2 Mo", "MoO*": "Mo to 6 Mo; O to 2 Mo", "(Cp)*": "C to 1 Mo (×4); C to 2 Mo"}, "along_the_path": {"before": {"eV_against_the_top_on_the_structures_mesh": -0.28, "parting_Mo1–C2_Å": 2.27, "bonded": "Mo to 6 Mo; C to 2 Mo (×3); C to 1 Mo (×2); O to 2 Mo"}, "top": {"eV_against_the_top_on_the_structures_mesh": 0.0, "parting_Mo1–C2_Å": 2.56, "bonded": "Mo to 6 Mo; C to 2 Mo (×3); C to 1 Mo (×2); O to 2 Mo"}, "after": {"eV_against_the_top_on_the_structures_mesh": -0.69, "parting_Mo1–C2_Å": 4.04, "bonded": "Mo to 6 Mo; C to 1 Mo (×4); C to 2 Mo; O to 2 Mo"}}, "at_the_top": {"bonds_to_the_slab_Å": {"Mo1–Mo(s)": [2.48, 2.56, 2.84, 2.95, 3.01, 3.1], "C2–Mo(s)": [2.39, 2.59], "C4–Mo(s)": [2.3, 2.65], "C6–Mo(s)": [2.36], "C8–Mo(s)": [2.38], "C10–Mo(s)": [2.34, 2.65], "O12–Mo(s)": [2.04, 2.06]}, "own_bonds_Å": {"Mo1–C2": 2.56, "Mo1–H3": 2.1, "C2–H3": 1.15, "C2–C4": 1.5, "C4–C6": 1.44, "C6–C8": 1.42, "C2–C10": 1.5, "C8–C10": 1.44, "Mo1–O12": 2.04}, "bader_charge_e": -1.57, "bader_charges_e": {"Mo1": 0.41, "C2": -0.3, "C4": -0.27, "C6": -0.14, "C8": -0.12, "C10": -0.25, "O12": -1.11}, "work_function_eV": {"clean": 4.45, "with_it": 3.96}, "d_band_centre_of_the_bonded_atoms_when_clean_eV": -0.18, "largest_move_of_a_slab_atom_Å": 0.15, "wavenumbers_cm-1": "37i 84 101 133 148 181 248 273 318 324 379 486 492 528 680 721 737 748 780 826 845 861 986 994 1029 1051 1093 1198 1288 1343 1367 2374 2972 2981 3119 3132", "structure_Å": "Mo1 0.00 0.00 0.78; C2 1.75 1.63 1.70; H3 1.09 0.93 2.32; C4 1.49 3.10 1.91; H5 0.47 3.48 2.10; C6 2.69 3.74 2.36; H7 2.78 4.79 2.66; C8 3.74 2.79 2.39; H9 4.77 2.98 2.69; C10 3.23 1.52 1.95; H11 3.73 0.56 2.10; O12 -1.50 -1.20 1.46; Mo(s) -0.97 0.13 -1.50; Mo(s) 1.07 -1.77 -1.40; Mo(s) 2.00 0.64 -0.68; Mo(s) -0.03 2.51 -0.76; Mo(s) -2.95 -0.69 0.13; Mo(s) -0.91 -2.60 0.07; Mo(s) 2.96 2.99 0.14; Mo(s) 0.96 4.86 -0.01; Mo(s) 5.01 1.09 0.03"}}, "notes_on_the_results": {"doubts": ["MoO(Cp)* has a ring that lies on the slab, and holds its Mo by only one carbon, so it's well on the way to splitting."]}, "run_times": ["a search for a fragment's poses with the learned potential PET-MAD (78 atoms): 645 s on 16 vCPUs (AMD EPYC).", "a search for a step's saddles with the learned potential PET-MAD (78 atoms): 723 s on 16 vCPUs (AMD EPYC).", "rev-vdW-DF2 search for a saddle and its ends in our DFT code, with the learned potential PET-MAD choosing the steps (78 atoms): 1,704 s on 16 vCPUs (Intel Xeon).", "rev-vdW-DF2 relaxation of a slab in our DFT code (66 atoms): 29 s on 16 vCPUs (AMD EPYC).", "rev-vdW-DF2 single point on a slab in our DFT code, with a search for lower electronic states, 3 runs (66 to 78 atoms): 16 to 364 s each on 16 vCPUs (AMD EPYC).", "r²SCAN+rVV10 single point on a slab in our DFT code, with a search for lower electronic states, 2 runs (66 to 78 atoms): 117 to 183 s each on 16 vCPUs (AMD EPYC).", "optB88-vdW single point on a slab in our DFT code, with a search for lower electronic states, 2 runs (66 to 78 atoms): 36 to 205 s each on 16 vCPUs (AMD EPYC, Intel Xeon).", "RPBE single point on a slab in our DFT code, with a search for lower electronic states, 2 runs (66 to 78 atoms): 34 to 149 s each on 16 vCPUs (AMD EPYC, Intel Xeon).", "searches for saddles and their ends with a learned potential, and not DFT (78 atoms): 43 s on one shared H100.", "rev-vdW-DF2 force constants of an adsorbate by finite differences in our DFT code, 2 runs (78 atoms): 520 to 1,139 s each on 16 vCPUs (AMD EPYC, Intel Xeon)."]}